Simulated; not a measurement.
{"formula": "Mg3RhIr2Sn3", "space_group": "P-62m", "property": "Mössbauer parameters", "of": {"nucleus": "193Ir"}, "method": {"name": "r²SCAN", "program": "dft", "known_error": "These runs use's own PAW data, which differ from the ground state's."}, "notes": ["Spin–orbit coupling is left out, which can move the gradients at and beside Ir and Sn. In our tests it moved some heavy elements' by next to nothing, and Bi's in Bi₂Se₃ by over half."], "values": {"sites": {"Ir": {"isomer_shift_mm_per_s": -0.23, "quadrupole_splitting_mm_per_s": 1.55, "Vzz_1e21_V_per_m2": 10.0, "asymmetry": 0, "Vzz_axis": "along c"}}}, "structure": {"cell": {"a": 7.52, "c": 3.291}, "sites": [["Mg", "3f", 0.3853, 0, 0], ["Rh", "1a", 0, 0, 0], ["Ir", "2d", "1/3", "2/3", 0.5], ["Sn", "3g", 0.7158, 0, 0.5]], "relaxed_in": "r²SCAN", "starting_structure": "a calculated one from the Alexandria database"}, "ground_state": {"method": "r²SCAN", "program": "dft", "energy_above_hull_meV_per_atom": 55, "magnetic_order": "none"}, "notes_on_the_results": {"notes": ["The parameters are for atoms at rest. Velocities are for the γ ray of 73 keV. The splitting has the sign of eQVzz, for the ground level's tabulated quadrupole moment Q of +751 mb (Stone, IAEA, INDC(NDS)-0833, 2021).", "By Löwdin's projections in the DFT code, Ir's d orbitals hold 8.46 electrons, and dxy + dx²−y² − (dxz + dyz)/2 − dz² is −0.01, with z along the axis of Vzz. These counts move charge from anions to cations, so they compare only between sites with like neighbours, and to about 0.03 electron. A positive imbalance makes Vzz more positive, but uneven p orbitals, which aren't counted, often outweigh it.", "The isomer shift is against Ir metal, from the density at the nucleus by a straight line that is fitted to the measured shifts of 7 sites. So few sites make the known error itself unsure, and five of them are complex ions, which we calculated in salts of our own choice."]}, "run_times": {"this_property": ["r²SCAN single point with electric field gradients (9 atoms, 3,025 k-points): 82 s on 4 vCPUs (Intel Xeon).", "r²SCAN single point with electric field gradients on a coarser k-mesh as a check (9 atoms, 1,539 k-points): 1.9 min on 4 vCPUs (Intel Xeon).", "r²SCAN single point (9 atoms, 735 k-points): 30 s on 4 vCPUs (AMD EPYC).", "Together these used 15 vCPU-minutes."]}}